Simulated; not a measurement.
{"material": "amorphous SiO₂/largely crystalline HfO₂ with an oxide layer of 75% Gd and 25% Ge", "family": "dipole layers between amorphous silica and largely crystalline hafnia", "design": {"dopant": "Ge", "codopant": "Gd", "share": 75}, "added_cations_1e14_per_cm2": {"Gd": 5.44, "Ge": 1.81}, "method": "Learned potentials made this structure. NEP89 quenched the two films, and PET-MAD relaxed them, and then, with every mass set to 25 u, melted the middle of the stack at 5000 K, held it at 3200 K for 4.5 ps, cooled it to 1400 K in 9 ps and then to 100 K, and relaxed it. r²SCAN in VASP at 420 eV (PAW, Γ point, dipole correction) then relaxed it for up to 12 steps, towards 0.12 eV/Å. Atoms tagged 0 stayed where the potentials put them, and those tagged 2 moved as one body. A threshold shift is the vacuum step of a blank, which is the same stack with a layer of HfO₂, less this stack's. The learned potential is poor for open 4f shells, so it melted Y in place of Gd, and only the DFT relaxation tells the two apart. There Gd is trivalent, with its 4f electrons held in the core, so their levels are left out of the gap. Our DFT code has no PAW file of Eu, Gd or Yb with 4f in the core, so VASP calculated these cells. The undoped ones are our DFT code's.", "check_against_measurements": "This method missed its check: for six elements, differences between mean shifts were 0.32 V off, where 0.25 was allowed and predicting no change gives 0.44. That supports a large change's direction, and not its size. The other quantities are unchecked. Measured with Gd alone, in other stacks: about −0.35 V from a cap of unknown dose, though +0.11 V without the gate's silicon overlayer (Caraveo-Frescas et al., Applied Physics Letters, 2012). No measured shift was compared for Ge.", "limits": "There is no silicon channel, gate metal or fixed charge, and the layer was put at the interface by hand. The potentials have no explicit long-range electrostatics. PET-MAD's energies favour large dipoles more than r²SCAN's do, so it probably exaggerates differences between layers. The slab's free faces can set its gap. The melt's height is fixed by an assumed volume for each oxide, which the added thickness mostly repeats.", "note": "This is one small glass. Its step scatters from glass to glass by 0.6 to 1.2 V, depending on the layer, so only the mean of many is a prediction. A state's shares are of its weight inside VASP's PAW spheres, and another division would give other shares.", "zero_of_the_shifts": "The blank only adds HfO₂ to HfO₂, which should shift nothing, yet its vacuum step lies 0.26 ± 0.05 V from that of the stack with no layer, for an unknown cause. So the zero of these shifts is unsure by about that much, and those from the blank were mostly more negative than the measured ones.", "threshold_shift_of_all_cells_V": {"mean": -0.382, "standard_error": 0.074, "cells": 127, "mean_from_the_stack_with_no_layer": -0.122}, "r2SCAN": {"vacuum_step_hafnia_less_silica_eV": -1.061, "slab_gap_eV": 3.858, "highest_filled_state_shares": {"Si": 0.0, "O": 0.94, "Hf": 0.06, "Ge": 0.0, "Gd": 0.0}, "lowest_empty_state_shares": {"Si": 0.02, "O": 0.27, "Hf": 0.14, "Ge": 0.12, "Gd": 0.45}, "threshold_shift_V": -0.856, "largest_force_left_eV_per_angstrom": 0.145, "dopants": {"Gd": {"effective_coordination_number": 5.67, "oxygen_bond_angstrom": 2.305, "share_of_its_oxygens_on_Si": 0.41, "share_of_its_oxygens_on_Hf": 0.66}, "Ge": {"effective_coordination_number": 4.85, "oxygen_bond_angstrom": 1.838, "share_of_its_oxygens_on_Si": 0.22, "share_of_its_oxygens_on_Hf": 0.56}}, "Si_O_Si_bridges": 41, "oxygens_on_one_Si": 14, "O_O_bonds": 0}, "structure_from_the_learned_potentials": {"cell_angstrom": [10.5, 10.5, 29.0], "elements": "Si Si O O Si O Si O O O O O Si O O O Si O O O O Si O O Si O O O O O Si O O O O O O Si O O Si O O O Si O O O O O O Si O Si O O O Si O Si Si O Si Si Si Si Si O Si O Si O O O O Hf O Hf O O Hf O O Hf Hf Hf O Hf Hf O Hf O O O O O O O O Hf Hf O O O Hf Hf O Hf O O O O O Hf O O Hf Hf O O O Hf O O O O O Hf O O O Hf Hf O O O O Hf Hf Hf O O O O O O O Ge Gd Gd O Ge O O O O O Gd O Gd O Gd Gd O O", "tags": "111011001010100101001111001110011000111011100111001000000111101000000110222122221111121121111222212122212212221121122211112111211122212211212121111111111111111111111", "positions_angstrom": [[9.114, 8.725, 10.916], [0.192, 5.018, 11.133], [9.49, 7.498, 9.959], [8.092, 8.083, 7.671], [0.265, 2.95, 8.985], [10.202, 9.867, 10.594], [3.524, 4.917, 7.696], [3.116, 3.634, 6.752], [3.384, 0.35, 10.89], [4.098, 6.416, 5.204], [7.24, 4.166, 14.858], [0.769, 2.7, 5.775], [2.047, 7.663, 11.589], [2.774, 8.664, 6.174], [2.64, 6.227, 7.337], [7.557, 1.601, 9.742], [5.498, 5.743, 5.837], [0.58, 4.398, 9.652], [1.29, 6.825, 5.249], [4.812, 10.078, 5.768], [2.523, 8.414, 10.202], [6.032, 5.048, 15.571], [9.054, 8.403, 12.5], [0.653, 4.112, 12.364], [6.309, 0.128, 5.963], [5.06, 5.32, 7.343], [3.261, 7.01, 12.468], [7.885, 6.408, 13.795], [3.717, 4.482, 9.246], [6.863, 2.955, 7.406], [2.055, 2.389, 6.731], [5.161, 2.211, 9.177], [8.102, 8.723, 14.962], [10.346, 6.828, 7.59], [1.585, 2.335, 8.29], [8.13, 5.674, 8.684], [0.606, 0.89, 12.605], [7.322, 1.498, 11.362], [4.456, 3.555, 11.529], [6.619, 6.899, 5.78], [10.17, 0.816, 11.294], [10.384, 1.954, 10.192], [6.917, 6.373, 11.184], [3.594, 10.123, 8.204], [2.75, 7.057, 5.943], [6.765, 2.666, 12.292], [6.461, 4.235, 10.065], [6.161, 0.33, 11.629], [6.418, 1.572, 5.203], [9.166, 7.465, 5.349], [8.717, 1.018, 11.99], [3.431, 10.082, 6.597], [10.021, 4.987, 5.838], [7.791, 7.989, 6.063], [2.642, 0.963, 6.233], [6.151, 4.342, 5.229], [6.517, 0.387, 7.548], [7.827, 8.005, 13.498], [0.939, 6.486, 11.292], [3.584, 9.643, 9.841], [4.911, 3.636, 9.969], [9.66, 3.036, 7.758], [7.658, 5.363, 10.19], [9.029, 7.041, 8.51], [10.364, 6.546, 5.979], [6.956, 3.012, 5.773], [6.589, 1.735, 8.433], [8.534, 3.008, 5.376], [9.867, 3.431, 6.184], [5.097, 5.664, 14.381], [6.254, 9.215, 11.244], [7.341, 9.453, 5.51], [5.894, 7.353, 23.79], [8.286, 9.102, 21.783], [3.086, 0.352, 23.738], [2.704, 2.105, 19.775], [5.565, 2.103, 21.979], [9.703, 0.349, 22.268], [5.893, 0.353, 23.791], [3.037, 9.104, 21.781], [8.878, 5.664, 15.533], [6.909, 10.498, 19.468], [9.228, 5.217, 17.597], [10.359, 3.417, 17.323], [3.898, 7.409, 14.302], [7.038, 9.102, 23.368], [7.353, 7.328, 18.909], [0.941, 9.094, 19.678], [4.452, 7.353, 22.264], [1.166, 2.829, 18.704], [9.988, 8.928, 16.034], [9.003, 4.905, 11.068], [5.133, 8.626, 18.16], [5.565, 5.602, 21.978], [3.036, 2.104, 21.781], [0.644, 0.35, 23.794], [3.036, 5.606, 21.782], [0.859, 10.115, 15.063], [8.334, 3.854, 23.742], [8.417, 5.57, 19.492], [1.79, 5.6, 23.369], [5.893, 3.854, 23.792], [0.314, 9.101, 21.981], [10.229, 7.081, 15.645], [7.039, 5.602, 23.369], [1.789, 2.1, 23.369], [9.759, 7.572, 20.096], [7.038, 2.102, 23.369], [0.644, 3.851, 23.797], [3.085, 3.853, 23.737], [9.406, 3.886, 20.063], [4.347, 5.7, 18.123], [8.286, 2.104, 21.784], [3.555, 7.405, 17.813], [3.751, 10.286, 16.715], [3.086, 7.353, 23.74], [9.702, 7.35, 22.269], [4.453, 3.854, 22.265], [9.649, 0.016, 20.064], [4.078, 3.652, 20.166], [1.868, 0.288, 19.373], [5.084, 3.886, 18.504], [0.314, 5.601, 21.982], [5.402, 8.395, 15.337], [2.645, 1.385, 13.789], [6.246, 2.091, 18.162], [0.313, 2.101, 21.984], [5.127, 0.346, 18.431], [2.291, 7.75, 19.238], [8.552, 9.1, 17.52], [0.646, 7.35, 23.794], [1.79, 9.099, 23.368], [9.702, 3.85, 22.27], [7.639, 9.167, 10.435], [8.335, 7.353, 23.743], [8.335, 0.351, 23.741], [8.832, 2.203, 17.374], [6.779, 8.285, 16.975], [4.453, 0.354, 22.266], [8.231, 9.051, 19.656], [5.564, 9.104, 21.978], [4.293, 0.567, 20.183], [8.286, 5.605, 21.784], [3.75, 2.039, 18.058], [5.371, 3.853, 16.413], [1.047, 2.362, 16.08], [5.033, 8.916, 10.258], [4.858, 10.154, 15.331], [8.046, 2.081, 19.52], [6.38, 4.809, 12.613], [1.434, 8.809, 12.62], [1.855, 10.259, 13.556], [2.883, 7.187, 15.931], [6.878, 4.341, 19.294], [6.421, 8.502, 12.735], [6.856, 6.235, 16.362], [5.439, 1.096, 14.498], [4.388, 1.537, 12.423], [3.574, 9.495, 14.048], [6.881, 2.079, 16.067], [6.329, 10.392, 16.579], [1.842, 0.687, 17.097], [0.795, 2.746, 13.937], [10.012, 4.125, 15.286], [0.619, 9.313, 17.665]]}, "structure_after_r2SCAN": {"cell_angstrom": [10.5, 10.5, 29.0], "elements": "Si Si O O Si O Si O O O O O Si O O O Si O O O O Si O O Si O O O O O Si O O O O O O Si O O Si O O O Si O O O O O O Si O Si O O O Si O Si Si O Si Si Si Si Si O Si O Si O O O O Hf O Hf O O Hf O O Hf Hf Hf O Hf Hf O Hf O O O O O O O O Hf Hf O O O Hf Hf O Hf O O O O O Hf O O Hf Hf O O O Hf O O O O O Hf O O O Hf Hf O O O O Hf Hf Hf O O O O O O O Ge Gd Gd O Ge O O O O O Gd O Gd O Gd Gd O O", "tags": "111011001010100101001111001110011000111011100111001000000111101000000110222122221111121121111222212122212212221121122211112111211122212211212121111111111111111111111", "positions_angstrom": [[8.987, 8.701, 10.871], [0.116, 4.98, 11.11], [9.443, 7.473, 9.968], [8.092, 8.083, 7.671], [0.253, 2.937, 8.972], [10.042, 9.852, 10.483], [3.524, 4.917, 7.696], [3.116, 3.634, 6.752], [3.235, 0.292, 10.845], [4.098, 6.416, 5.204], [6.96, 4.079, 14.718], [0.769, 2.7, 5.775], [1.934, 7.613, 11.459], [2.774, 8.664, 6.174], [2.64, 6.227, 7.337], [7.539, 1.602, 9.742], [5.498, 5.743, 5.837], [0.543, 4.374, 9.644], [1.29, 6.825, 5.249], [4.812, 10.078, 5.768], [2.385, 8.386, 10.08], [5.729, 4.903, 15.452], [8.902, 8.375, 12.449], [0.592, 4.099, 12.35], [6.309, 0.128, 5.963], [5.06, 5.32, 7.343], [3.184, 6.953, 12.273], [7.667, 6.348, 13.709], [3.678, 4.475, 9.234], [6.863, 2.955, 7.406], [2.055, 2.389, 6.731], [5.134, 2.185, 9.147], [7.878, 8.669, 14.851], [10.346, 6.828, 7.59], [1.585, 2.335, 8.29], [8.13, 5.674, 8.684], [0.554, 0.798, 12.457], [7.235, 1.464, 11.35], [4.364, 3.522, 11.477], [6.619, 6.899, 5.78], [10.06, 0.778, 11.202], [10.312, 1.937, 10.146], [6.85, 6.382, 11.103], [3.594, 10.123, 8.204], [2.75, 7.057, 5.943], [6.657, 2.626, 12.262], [6.397, 4.223, 10.042], [6.061, 0.302, 11.533], [6.418, 1.572, 5.203], [9.166, 7.465, 5.349], [8.646, 1.009, 11.986], [3.431, 10.082, 6.597], [10.021, 4.987, 5.838], [7.791, 7.989, 6.063], [2.642, 0.963, 6.233], [6.151, 4.342, 5.229], [6.517, 0.387, 7.548], [7.644, 7.941, 13.399], [0.836, 6.44, 11.217], [3.47, 9.599, 9.792], [4.858, 3.603, 9.932], [9.66, 3.036, 7.758], [7.613, 5.348, 10.161], [9.029, 7.041, 8.51], [10.364, 6.546, 5.979], [6.956, 3.012, 5.773], [6.589, 1.735, 8.433], [8.534, 3.008, 5.376], [9.867, 3.431, 6.184], [4.797, 5.534, 14.27], [6.137, 9.183, 11.159], [7.341, 9.453, 5.51], [5.5, 7.118, 23.582], [7.892, 8.866, 21.575], [2.692, 0.117, 23.53], [2.391, 1.892, 19.59], [5.171, 1.867, 21.771], [9.309, 0.114, 22.06], [5.499, 0.118, 23.583], [2.643, 8.868, 21.573], [8.591, 5.495, 15.425], [6.57, 10.23, 19.242], [8.918, 5.055, 17.453], [10.072, 3.281, 17.222], [3.645, 7.276, 14.163], [6.644, 8.866, 23.16], [6.997, 7.131, 18.743], [0.644, 8.893, 19.512], [4.058, 7.117, 22.056], [0.835, 2.652, 18.604], [9.727, 8.754, 15.899], [8.933, 4.86, 11.046], [4.783, 8.404, 17.951], [5.171, 5.366, 21.77], [2.642, 1.868, 21.573], [0.25, 0.114, 23.586], [2.642, 5.37, 21.574], [0.572, 10.002, 14.919], [7.94, 3.618, 23.534], [8.05, 5.372, 19.324], [1.396, 5.364, 23.161], [5.5, 3.618, 23.584], [-0.08, 8.866, 21.773], [9.939, 6.912, 15.501], [6.645, 5.366, 23.161], [1.395, 1.865, 23.16], [9.387, 7.317, 19.919], [6.644, 1.866, 23.161], [0.25, 3.615, 23.588], [2.691, 3.617, 23.529], [9.038, 3.683, 19.861], [3.986, 5.471, 17.89], [7.892, 1.868, 21.576], [3.218, 7.194, 17.643], [3.495, 10.128, 16.528], [2.692, 7.118, 23.532], [9.308, 7.115, 22.061], [4.059, 3.618, 22.056], [9.301, -0.203, 19.878], [3.749, 3.435, 19.971], [1.531, 0.087, 19.217], [4.739, 3.661, 18.298], [-0.08, 5.365, 21.774], [5.169, 8.198, 15.158], [2.477, 1.27, 13.815], [5.932, 1.885, 17.962], [-0.081, 1.865, 21.776], [4.816, 0.141, 18.24], [1.958, 7.52, 19.069], [8.28, 8.858, 17.377], [0.252, 7.115, 23.585], [1.397, 8.864, 23.16], [9.308, 3.615, 22.062], [7.522, 9.124, 10.353], [7.941, 7.117, 23.535], [7.941, 0.116, 23.533], [8.602, 1.998, 17.181], [6.481, 8.101, 16.84], [4.059, 0.118, 22.058], [7.912, 8.818, 19.476], [5.17, 8.868, 21.77], [3.959, 0.343, 19.978], [7.892, 5.369, 21.576], [3.43, 1.846, 17.873], [5.076, 3.659, 16.226], [0.873, 2.365, 16.014], [4.902, 8.867, 10.208], [4.646, 9.97, 15.176], [7.749, 1.814, 19.311], [6.205, 4.791, 12.522], [1.282, 8.709, 12.505], [1.679, 10.156, 13.466], [2.594, 7.04, 15.756], [6.518, 4.174, 19.04], [6.266, 8.469, 12.637], [6.56, 6.08, 16.236], [5.276, 0.895, 14.34], [4.214, 1.484, 12.378], [3.36, 9.358, 13.914], [6.662, 1.92, 15.869], [6.063, 10.187, 16.449], [1.562, 0.533, 16.913], [0.564, 2.626, 13.864], [9.652, 3.923, 15.152], [0.346, 9.098, 17.513]]}, "run_times": ["melt and quench of 2 cells with the learned potential PET-MAD, 64 runs (165 atoms): 3,140 to 6,475 s each on 4 vCPUs (AMD EPYC, Intel Xeon).", "r²SCAN relaxation in VASP, 128 runs (165 atoms): 1,196 to 7,557 s each on 16 vCPUs (AMD EPYC, Intel Xeon).", "HSE06 single point in VASP, 4 runs (165 atoms): 1,632 to 2,377 s each on 16 vCPUs (AMD EPYC)."]}